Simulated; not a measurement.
{"formula": "Ba4SrAu2", "space_group": "Ima2", "property": "Mössbauer parameters", "of": {"nucleus": "197Au"}, "method": {"name": "r²SCAN", "program": "dft", "known_error": "Those of linear gold(I) were 11 to 38% too small, and those of square-planar gold(III) up to 1.9 mm/s off, most of all where the measured one is near zero. These runs use the DFT code's usual PAW data, as the ground state did."}, "notes": ["The hyperfine field rests on the calculated magnetic order, leaves out its orbital and dipolar parts, which can be as large, and isn't given as a value. It has hardly been tested at this nucleus, and may be several times off.", "Spin–orbit coupling is left out, which can move the gradients at and beside Au. In our tests it moved some heavy elements' by next to nothing, and Bi's in Bi₂Se₃ by over half.", "The gradients are those of the magnetic state, whose order, uneven filling of the orbitals or slight distortion can give a site a gradient or an asymmetry that the structure's symmetry forbids.", "Where the asymmetry is near 1, the signs and Vzz's axis say little.", "The line was fitted to shifts from −1.47 to +2.45 mm/s, so one outside that range may be further off.", "The remaining notes are on the crystal's structure and ground state.", "r²SCAN can give a metal moments that are too large, or that the real one lacks, and can choose the wrong order."], "values": {"sites": {"Au1": {"isomer_shift_mm_per_s": null, "quadrupole_splitting_mm_per_s": 1.59, "Vzz_1e21_V_per_m2": 13.2, "asymmetry": 0.92, "Vzz_axis": "along a", "contact_hyperfine_field_T": null}, "Au2": {"isomer_shift_mm_per_s": null, "quadrupole_splitting_mm_per_s": -1.46, "Vzz_1e21_V_per_m2": -12.2, "asymmetry": 0.92, "Vzz_axis": "towards a neighbouring Ba", "contact_hyperfine_field_T": null}}}, "structure": {"cell": {"a": 8.807, "b": 20.243, "c": 7.651}, "sites": [["Ba", "4b", 0.25, 0.0042, 0.0174], ["Ba", "4b", 0.25, 0.113, 0.5], ["Ba", "8c", 0.0105, 0.6922, 0.5235], ["Sr", "4b", 0.25, 0.5965, 1], ["Au", "4a", 0, 0, 0.3311], ["Au", "4b", 0.25, 0.2455, 0.7658]], "relaxed_in": "r²SCAN", "starting_structure": "a calculated one from the Alexandria database"}, "ground_state": {"method": "r²SCAN", "program": "dft", "energy_above_hull_meV_per_atom": 58, "magnetic_order": "ferromagnetic", "kind_of_order_is_decided_in_this_method": false}, "notes_on_the_results": {"notes": ["The parameters are for atoms at rest. Velocities are for the γ ray of 77.3 keV. The splitting has the sign of eQVzz, for the ground level's tabulated quadrupole moment Q of +547 mb (Stone, IAEA, INDC(NDS)-0833, 2021). A site's number counts its element's sites in the structure's order.", "At Au1 the isomer shift comes out as +7.54 mm/s.", "At Au1 the calculation gives a contact hyperfine field of −43.1 T, counted as positive along the crystal's net spin moment.", "At Au2 the isomer shift comes out as +8.66 mm/s.", "At Au2 the calculation gives a contact hyperfine field of +3.0 T, counted as positive along the crystal's net spin moment.", "By Löwdin's projections in the DFT code, Au1's d orbitals hold 9.70 electrons, and dxy + dx²−y² − (dxz + dyz)/2 − dz² is +0.02, with z along the axis of Vzz; Au2's d orbitals hold 9.69 electrons, and dxy + dx²−y² − (dxz + dyz)/2 − dz² is −0.02, with z along the axis of Vzz. These counts move charge from anions to cations, so they compare only between sites with like neighbours, and to about 0.03 electron. A positive imbalance makes Vzz more positive, but uneven p orbitals, which aren't counted, often outweigh it.", "The isomer shift is against a source in Pt, from the density at the nucleus by a straight line that is fitted to the measured shifts of 12 sites. It misses those by nearly a fifth of their range, so the shift isn't given as a value."]}, "run_times": {"this_property": ["r²SCAN single point with electric field gradients (14 atoms, 320 k-points, spin-polarised): 11 min on 16 vCPUs (Intel Xeon).", "r²SCAN single point with electric field gradients on a coarser k-mesh as a check (14 atoms, 144 k-points, spin-polarised): 5.3 min on 16 vCPUs (Intel Xeon).", "r²SCAN single point (14 atoms, 144 k-points, spin-polarised): 24 min on 16 vCPUs (Intel Xeon).", "Together these used 11 vCPU-hours."]}}